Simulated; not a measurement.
{"formula": "Cs3AgCa2F9", "space_group": "C2/m", "property": "relaxed structure and formation energy", "method": {"name": "r²SCAN", "program": "dft", "known_error": "On oxides and halides in our tests, it missed measured formation enthalpies by 0.07 eV per atom and volumes by 1% on average. Its competing phases and elements may have used any of our builds. Put on one zero, their energies agreed within 0.13 meV per atom in nine of ten, but about one magnetic run in fifty ended in another state."}, "notes": ["A learned potential took the relaxation's first steps, and DFT finished it. No distortion of lower symmetry was looked for, except any that an order of spins or orbitals brings, so the crystal may be unstable against one.", "The hull is built from a list of measured and predicted phases of these elements, in the same method. Most of those were relaxed by a learned potential and then loosely by DFT, which in a few left the potential's cell as it was.", "In our tests the cohesive energies of 22 transition metals missed by 0.4 eV per atom on average, and a compound carries its elements' errors in proportion.", "A label such as Cs1 counts that element's sites, in the structure's order.", "The formation energy is relative to bcc Cs, fcc Ag, fcc Ca and F₂ molecules.", "Our list of phases has no other structure of this formula, so none was compared.", "r²SCAN can choose the wrong magnetic order, or give one to a crystal that really has none."], "caution": "Some of these results are doubtful; see the notes after them.", "structure": {"cell": {"a": 10.914, "b": 6.42, "c": 7.801, "beta": 91.79}, "sites": [["Cs", "2a", 0, 0, 0], ["Cs", "4i", 0.3364, 0, 0.3385], ["Ag", "2c", 0, 0, 0.5], ["Ca", "4i", 0.331, 0, 0.8344], ["F", "2b", 0, 0.5, 0], ["F", "4e", 0.25, 0.25, 0], ["F", "4i", 0.155, 0, 0.6624], ["F", "8j", 0.0894, 0.2537, 0.3318]], "relaxed_in": "r²SCAN", "before_relaxation": {"source": "a calculated one from the Alexandria database", "space_group": "P-3m1", "cell": {"a": 6.456, "c": 7.914}, "sites": [["Cs", "1a", 0, 0, 0], ["Cs", "2d", "1/3", "2/3", 0.3396], ["Ag", "1b", 0, 0, 0.5], ["Ca", "2d", "1/3", "2/3", 0.8357], ["F", "3e", 0.5, 0, 0], ["F", "6i", 0.1668, 0.8332, 0.667]]}}, "values": {"formation_energy_eV_per_atom": -3.161, "energy_above_hull_meV_per_atom": 28, "cohesive_energy_eV_per_atom": 4.29, "band_gap_eV": 0.84, "gap_is_direct": true, "least_direct_gap_eV": 0.84, "density_g_per_cm3": 4.61, "volume_Å3_per_atom": 18.21, "magnetic_order": "ferromagnetic", "kind_of_order_is_decided_in_this_method": false, "net_moment_μB_per_formula_unit": 1.0, "dimensions_of_bonding": 3, "is_polar": false, "nearest_neighbours_Å": {"Ag–F": 2.08, "Ca–F": 2.22, "Cs–F": 3.11}, "neighbours": {"Cs1 and Cs2": "12 F at 3.11 to 3.26 Å [CsF₁₂ cuboctahedron]", "Ag": "6 F (2 at 2.08 and 4 at 2.32 Å) [AgF₆ octahedron, uneven bonds]", "Ca": "6 F at 2.22 to 2.31 Å [CaF₆ octahedron]", "F1 and F2": "2 Ca at 2.22 to 2.26 Å (180° apart) and 4 Cs at 3.17 to 3.23 Å", "F3 and F4": "1 Ag at 2.08 to 2.32 Å, 1 Ca at 2.24 to 2.31 Å and 4 Cs at 3.11 to 3.26 Å"}, "shortest_distances_of_other_pairs_Å": {"Cs–Ag": 3.87, "Cs–Ca": 3.87}, "lowest_mixture_of_other_formulas": [{"formula": "CsCaF3", "space_group": "Pm-3m", "share_of_atoms": 0.667, "formation_energy_eV_per_atom": -3.74, "structure_is_from": "the Materials Project"}, {"formula": "CsAgF3", "space_group": "I4/mcm", "share_of_atoms": 0.333, "formation_energy_eV_per_atom": -2.085, "structure_is_from": "the Materials Project"}], "energy_above_that_mixture_meV_per_atom": 28}, "notes_on_the_results": {"notes": ["The lowest orders that were compared lie within 1 meV per magnetic atom of each other, so in this method the crystal would order only below about 10 K, if at all, unless other pairs of spins couple more strongly.", "The crystal's relaxation began in space group P-3m1 with 15 atoms in the primitive cell, and didn't keep that symmetry.", "Through its 6 F, Ag shares corners with 6 Ca. Through its 6 F, Ca shares corners with 3 Ag and 3 Ca (Ca–F–Ca 180°). That count leaves out Cs.", "The magnetic order is undecided, since the lowest states are too close to rank with confidence.", "The starting structure's symmetry leaves electrons in a partly filled degenerate level, so strains that split it were tried too, and led to this state.", "The band gap is direct, at the zone-boundary point k = (1, 0, 0). Both edges of the gap belong to the minority spin. The valence bands are as high at the zone-boundary point k = (0, 0, 0.5), to within 0.01 eV. The conduction bands are as low at a point near k = (0.84, 0, 0.24), to within 0.01 eV. Here k is in the reciprocal axes of the conventional cell.", "Without a U, the gap in r²SCAN of a compound with moments on an open d shell can be several times too narrow."]}, "run_times": {"relaxation_and_ground_state": ["The learned potential PET-MAD, first guess at the structure, which DFT may not use (15 atoms): 11 s on 4 vCPUs (Intel Xeon).", "r²SCAN single point, 10 runs (15 atoms): from 16 s (100 k-points, light settings) to 29 s (4×4×4 k-mesh, spin-polarised, light settings) on 4 vCPUs (Intel Xeon), summing to 3.8 min.", "r²SCAN single point, 11 runs (spin-polarised): from 5 s (30 atoms, 25 k-points, light settings) to 68 s (30 atoms, 72 k-points, light settings) on 16 vCPUs, summing to 4.8 min.", "r²SCAN relaxation, 3 runs (spin-polarised): from 7 s (15 atoms, 144 k-points, 5 steps) to 2.3 min (30 atoms, 72 k-points, 7 steps) on 16 vCPUs, summing to 3.0 min.", "r²SCAN single point with band energies, 2 runs (15 atoms, 144 k-points, spin-polarised): 17 s (bands at 40 k-points) and 52 s (bands at 154 k-points) on 16 vCPUs (Intel Xeon).", "Together these used 2.6 vCPU-hours."]}}